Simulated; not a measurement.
{"formula": "Na4Tm3ScTe8", "space_group": "R-3m", "property": "relaxed structure and formation energy", "method": {"name": "r²SCAN+rVV10", "program": "our DFT code"}, "notes": ["A learned potential took the relaxation's first steps, and DFT finished it. No distortion of lower symmetry was looked for, except any that an order of spins or orbitals brings, so the crystal may be unstable against one.", "The values with spin–orbit coupling rest on a further run, with no atom moved. All the others leave it out. In our tests on six compounds, our DFT code and VASP differed by 0.01 eV per atom on average in the coupling's effect on the formation energy.", "The hull is built from a list of measured and predicted phases of these elements, in the same method. Most of those were relaxed by a learned potential and then loosely by DFT, which in a few left the potential's cell as it was.", "A label such as Na1 counts that element's sites, in the structure's order.", "The formation energy is relative to bcc Na, hcp Tm (taken without spin, though weak 5d moments would lower that metal by about 25 meV per atom in r²SCAN with 4f frozen), hcp Sc (ferromagnetic in r²SCAN+rVV10, unlike the real metal; the moments lower that metal by about 40 meV per Sc atom) and trigonal Te.", "Our list of phases has no other structure of this formula, so none was compared.", "Tm is calculated as trivalent, with its 4f electrons held in the core, so their moment and levels are left out. Its PAW file is pslibrary's, regenerated with an added f projector that was set by agreement with VASP.", "Holding 4f in the core leaves false steps in formation energy from one lanthanide to the next. The energy above the hull mostly cancels these steps. A frozen 4f shell overstates the lanthanides' contraction. In our r²SCAN tests against measured cells, insulators' volumes were typically 2% too large with Pr or Nd and 1 to 2% too small with Dy to Tm, against 0.5% too large with Y, La or Lu. Tm's empty 4f level may really lie below the conduction band, and narrow the gap.", "The gap in r²SCAN+rVV10 is typically 20 to 30% too narrow, by our tests.", "With spin–orbit coupling a gap in r²SCAN+rVV10 is usually too narrow, so it needn't be nearer the real one than the gap without.", "Its values with spin–orbit coupling are our DFT code's without it, plus the changes that VASP finds in r²SCAN, since our DFT code can't add it with our PAW files that hold 4f electrons in the core."], "caution": "Some of these results are doubtful; see the notes after them.", "values": {"formation_energy_eV_per_atom": -1.508, "energy_above_hull_meV_per_atom": 3, "band_gap_eV": 1.3, "density_g_per_cm3": 5.79, "volume_Å3_per_atom": 29.83, "magnetic_order_without_4f_moments": "none", "formation_energy_with_spin_orbit_eV_per_atom": -1.494, "band_gap_with_spin_orbit_eV": 0.99, "dimensions_of_bonding": 3, "is_polar": false, "nearest_neighbours_Å": {"Sc–Te": 2.97, "Tm–Te": 3.03, "Na–Te": 3.18}, "neighbours": {"Na1": "6 Te at 3.24 Å [NaTe₆ octahedron, angles 86 to 94°]", "Na2": "6 Te at 3.18 Å [NaTe₆ octahedron, angles 83 to 97°]", "Tm": "6 Te at 3.03 Å [TmTe₆ octahedron]", "Sc": "6 Te at 2.97 Å [ScTe₆ octahedron]", "Te1": "3 Tm at 3.03 Å and 3 Na at 3.18 Å", "Te2": "1 Sc at 2.97 Å, 2 Tm at 3.03 Å and 3 Na (2 at 3.18 and 1 at 3.24 Å)"}, "lowest_mixture_of_other_formulas": [{"formula": "NaTmTe2", "space_group": "R-3m", "share_of_atoms": 0.75, "formation_energy_eV_per_atom": -1.544, "structure_is_by_analogy": true}, {"formula": "NaScTe2", "space_group": "R-3m", "share_of_atoms": 0.25, "formation_energy_eV_per_atom": -1.409, "structure_is_by_analogy": true}], "energy_above_that_mixture_meV_per_atom": 3}, "structure": {"cell": {"a": 8.621, "c": 22.245}, "sites": [["Na", "3a", 0, 0, 0], ["Na", "9e", 0.5, 0, 0], ["Tm", "9d", 0.5, 0, 0.5], ["Sc", "3b", 0, 0, 0.5], ["Te", "6c", 0, 0, 0.2444], ["Te", "18h", 0.1633, 0.8367, 0.5762]], "relaxed_in": "r²SCAN+rVV10", "before_relaxation": {"source": "a calculated one from the Alexandria database", "space_group": "R-3m", "cell": {"a": 8.699, "c": 22.662}, "sites": [["Na", "3a", 0, 0, 0], ["Na", "9e", 0.5, 0, 0], ["Tm", "9d", 0.5, 0, 0.5], ["Sc", "3b", 0, 0, 0.5], ["Te", "6c", 0, 0, 0.2435], ["Te", "18h", 0.1629, 0.8371, 0.5752]]}}, "notes_on_the_results": {"notes": ["Through its 6 Te, Na1 shares edges with 6 Na and 6 Tm, and corners with 6 Sc. Through its 6 Te, Na2 shares edges with 6 Na, 4 Tm and 2 Sc, and corners with 6 Tm. Through its 6 Te, Tm shares edges with 6 Na, 4 Tm and 2 Sc, and corners with 6 Na. Through its 6 Te, Sc shares edges with 6 Na and 6 Tm, and corners with 6 Na.", "No moments survive from a start with parallel spins.", "Whether the band gap is direct is left open, since the calculated cell is nearly 4 copies of a smaller one, whose bands it folds together.", "In VASP's r²SCAN, the gap with spin–orbit coupling is 1.00 eV, against 1.32 eV without it. Its band edges weren't searched for again with spin–orbit coupling, so its gap with that may be too wide."], "on_the_method": {"known_error": "On compounds with a large volume per atom in our tests, it missed measured formation enthalpies by 0.06 eV per atom and volumes by 1.7% on average. Its competing phases and elements may have used any of our builds. Put on one zero, their energies agreed within 0.13 meV per atom in nine of ten, but about one magnetic run in fifty ended in another state."}}, "run_times": {"relaxation_and_ground_state": ["The learned potential PET-OMat, first guess at the structure, which DFT may not use (16 atoms): 11 s on 4 vCPUs (AMD EPYC).", "Our DFT code, r²SCAN+rVV10 single point (16 atoms, 25 k-points, spin-polarised): 10 s on 4 vCPUs (AMD EPYC).", "Our DFT code, r²SCAN+rVV10 single point (16 atoms, 108 k-points): 4 s on 16 vCPUs (AMD EPYC).", "Our DFT code, r²SCAN+rVV10 relaxation (16 atoms, 25 k-points, 5 steps): 10 s on 16 vCPUs (Intel Xeon).", "Our DFT code, r²SCAN+rVV10 single point with band energies (16 atoms, 25 k-points, bands at 35 k-points): 6 s on 16 vCPUs (AMD EPYC).", "Our DFT code, r²SCAN+rVV10 single point with band energies (16 atoms, 25 k-points, bands at 3 k-points): 6 s on 4 vCPUs (AMD EPYC)."]}}